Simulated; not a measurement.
{"series": "O K edges: oxygen vacancies in amorphous Ga–Zn oxides", "what_changes": "Zn's share of the cations, and the rate of cooling where the members' names differ in it", "about": "These values are gathered from the members' own records, and the series may have further members that aren't given here. A pair of members is compared in the methods that have both. The methods disagree on it if two put it in opposite orders, each by more than any stated margin, and it's otherwise too close to tell if one is within that margin. Signs are counted likewise. A percentage is null where the mean size is within the margin. Agreement between methods doesn't show that they're right.", "quantities": [{"quantity": "the mean over a film of the change from the perfect film in the edge of the most changed O within 4 Å at charge +2, in eV", "methods_and_checks": ["Plane-wave PAW DFT in VASP 6.6.1, with the potentials In_d, Ga_d_GW, Zn, O and H, at 450 eV, in a periodic amorphous cell of about 72 metal atoms, made self-consistent at the one k-point (¼, ¼, ¼). Each run begins with a rough one in PBEsol, which in a charged cell gives a BRMIX warning, as it starts from neutral atoms. Every run is a single point at a structure that r²SCAN relaxed in our DFT code, in a cell that a learned potential had quenched. A defect's structure is a minimum from a search about one site. It needn't be the lowest there, nor its charge the stable one. The cell has one defect for about 100 O, and a uniform background cancels any charge. Its O are matched to the perfect film's by the least movement, which also names any vacant site, and a distance from the defect is from the nearest of that site and its H. The O K edge is the absorption of X-rays by one O's 1s electron, in the dipole approximation, as the mean of three polarisations. The cell is made self-consistent, without spin, with a whole 1s electron or half of one taken from that O and from the cell, in the meta-GGA r²SCAN or LAK. With that density held, the empty levels are found at four special k-points. A line's energy is its level, plus the cost in total energy of the whole hole in the same functional, plus one constant for each method, which puts crystalline ZnO's highest peak at 537.6 eV, the median of seven published spectra, which span 1.1 eV. Lines are Gaussians, 1 eV wide at half height, and there are no vibrations or excitations of a second electron. Everything is for 528 to 548 eV. The edge is where the cross-section first reaches 0.25 Mb, the mean energy is weighted by it, and a peak is a maximum that stands out by 3% of the highest. An initial-state shift is the depth of r²SCAN's 1s level with no hole, less the mean in the perfect cell. For that, the levels of the half of the atoms that lie furthest from the defect are aligned with the perfect cell's. The O is the hydroxyl's, or at a vacancy the one within 4 Å whose level the vacancy changes most, up or down. It's compared with the O at the same site of the perfect film. A film's spectrum would be the mean over all its O. In, Ga and Zn count as bonded to O within 2.65, 2.35 and 2.5 Å, and to H within 2.45, 2.2 and 2.25, and H to O within 1.3. At three sites in r²SCAN with a whole hole, a 3×3×3 mesh in place of the four k-points changed the cross-section by 1% on average, and moved the edge and peaks by at most 0.1 eV, though a faint peak can come or go. No larger cell was tried, and no second code has repeated a spectrum. Six measured peaks of crystalline β-Ga₂O₃, In₂O₃ and Mg(OH)₂ were compared with our nearest ones. On the scale that we had fixed beforehand, from the highest peaks of ZnO and MgO, r²SCAN's with a whole hole were 1.0 eV off on average, or 30% of the peaks' spacing, which misses our bar of 15%. That matched different peaks of MgO, so after seeing the spectra we set the scale here on ZnO alone. On it the miss is 0.5 eV (15%) with a whole hole in either functional, which is no fresh test. Half a hole does as well on the oxides, but gives no separate first peak in the hydroxide. The heights weren't checked, and we found no measured spectrum of a film like these or of a defect. Sites with no such form, which can be most of them, give no value. Two sites that lead to one form count once, and a quantity is over those that have it in all its methods. The methods share their atoms, so they can agree on a difference that is only the sample's scatter."], "members": [{"member": "In:Ga:Zn = 0:1:0, cooled at 10 K/ps", "note": "Over 39 values, with a standard error of about 0.10. In 10, the form lies over another that a wider search found at its site. In 15, the form leaves a lasting rearrangement of the film. In 2, the form relaxes to another structure in HSE06.", "r²SCAN, whole hole": -0.01, "r²SCAN, half a hole": -0.06, "LAK, whole hole": -0.04}, {"member": "In:Ga:Zn = 0:5:1, cooled at 10 K/ps", "note": "Over 35 values, with a standard error of about 0.09. In 16, the form leaves a lasting rearrangement of the film. In 9, the form lies over another that a wider search found at its site.", "r²SCAN, whole hole": 0.04, "r²SCAN, half a hole": -0.01, "LAK, whole hole": -0.03}, {"member": "In:Ga:Zn = 0:2:1, cooled at 10 K/ps", "note": "Over 34 values, with a standard error of about 0.08. In 15, the form leaves a lasting rearrangement of the film. In 3, the form lies over another that a wider search found at its site.", "r²SCAN, whole hole": 0.01, "r²SCAN, half a hole": 0.01, "LAK, whole hole": -0.02}, {"member": "In:Ga:Zn = 0:1:1, cooled at 10 K/ps", "note": "Over 36 values, with a standard error of about 0.08. In 19, the form leaves a lasting rearrangement of the film. In 8, the form lies over another that a wider search found at its site.", "r²SCAN, whole hole": 0.01, "r²SCAN, half a hole": -0.03, "LAK, whole hole": -0.04}, {"member": "In:Ga:Zn = 0:1:2, cooled at 30 K/ps", "note": "Over 31 values, with a standard error of about 0.08. In 6, the form lies over another that a wider search found at its site. In 18, the form leaves a lasting rearrangement of the film.", "r²SCAN, whole hole": -0.08, "r²SCAN, half a hole": -0.12, "LAK, whole hole": -0.14}, {"member": "In:Ga:Zn = 0:1:5, cooled at 30 K/ps", "note": "Over 29 values, with a standard error of about 0.07. In 12, the form leaves a lasting rearrangement of the film. In 4, the form lies over another that a wider search found at its site.", "r²SCAN, whole hole": -0.22, "r²SCAN, half a hole": -0.25, "LAK, whole hole": -0.29}], "agreement": {"margin": 0.14, "all methods": {"on_each_member's_sign": {"agree": 1, "disagree": 0, "too_close_to_tell": 5}, "on_each_pair's_order": {"agree": 4, "disagree": 0, "too_close_to_tell": 11}}, "r²SCAN, half a hole against r²SCAN, whole hole": {"on_each_member's_sign": {"agree": 1, "disagree": 0, "too_close_to_tell": 5}, "on_each_pair's_order": {"agree": 4, "disagree": 0, "too_close_to_tell": 11}, "mean_difference": -0.035, "mean_absolute_difference_as_percent_of_the_mean_size": null, "mean_absolute_difference_in_changes_between_members_as_percent_of_their_mean_size": null}, "LAK, whole hole against r²SCAN, whole hole": {"on_each_member's_sign": {"agree": 1, "disagree": 0, "too_close_to_tell": 5}, "on_each_pair's_order": {"agree": 4, "disagree": 0, "too_close_to_tell": 11}, "mean_difference": -0.0517, "mean_absolute_difference_as_percent_of_the_mean_size": null, "mean_absolute_difference_in_changes_between_members_as_percent_of_their_mean_size": null}}}, {"quantity": "the mean over a film of the change from the perfect film in the edge of the most changed O within 4 Å at charge 0, in eV", "methods_and_checks": ["Plane-wave PAW DFT in VASP 6.6.1, with the potentials In_d, Ga_d_GW, Zn, O and H, at 450 eV, in a periodic amorphous cell of about 72 metal atoms, made self-consistent at the one k-point (¼, ¼, ¼). Each run begins with a rough one in PBEsol, which in a charged cell gives a BRMIX warning, as it starts from neutral atoms. Every run is a single point at a structure that r²SCAN relaxed in our DFT code, in a cell that a learned potential had quenched. A defect's structure is a minimum from a search about one site. It needn't be the lowest there, nor its charge the stable one. The cell has one defect for about 100 O, and a uniform background cancels any charge. Its O are matched to the perfect film's by the least movement, which also names any vacant site, and a distance from the defect is from the nearest of that site and its H. The O K edge is the absorption of X-rays by one O's 1s electron, in the dipole approximation, as the mean of three polarisations. The cell is made self-consistent, without spin, with a whole 1s electron or half of one taken from that O and from the cell, in the meta-GGA r²SCAN or LAK. With that density held, the empty levels are found at four special k-points. A line's energy is its level, plus the cost in total energy of the whole hole in the same functional, plus one constant for each method, which puts crystalline ZnO's highest peak at 537.6 eV, the median of seven published spectra, which span 1.1 eV. Lines are Gaussians, 1 eV wide at half height, and there are no vibrations or excitations of a second electron. Everything is for 528 to 548 eV. The edge is where the cross-section first reaches 0.25 Mb, the mean energy is weighted by it, and a peak is a maximum that stands out by 3% of the highest. An initial-state shift is the depth of r²SCAN's 1s level with no hole, less the mean in the perfect cell. For that, the levels of the half of the atoms that lie furthest from the defect are aligned with the perfect cell's. The O is the hydroxyl's, or at a vacancy the one within 4 Å whose level the vacancy changes most, up or down. It's compared with the O at the same site of the perfect film. A film's spectrum would be the mean over all its O. In, Ga and Zn count as bonded to O within 2.65, 2.35 and 2.5 Å, and to H within 2.45, 2.2 and 2.25, and H to O within 1.3. At three sites in r²SCAN with a whole hole, a 3×3×3 mesh in place of the four k-points changed the cross-section by 1% on average, and moved the edge and peaks by at most 0.1 eV, though a faint peak can come or go. No larger cell was tried, and no second code has repeated a spectrum. Six measured peaks of crystalline β-Ga₂O₃, In₂O₃ and Mg(OH)₂ were compared with our nearest ones. On the scale that we had fixed beforehand, from the highest peaks of ZnO and MgO, r²SCAN's with a whole hole were 1.0 eV off on average, or 30% of the peaks' spacing, which misses our bar of 15%. That matched different peaks of MgO, so after seeing the spectra we set the scale here on ZnO alone. On it the miss is 0.5 eV (15%) with a whole hole in either functional, which is no fresh test. Half a hole does as well on the oxides, but gives no separate first peak in the hydroxide. The heights weren't checked, and we found no measured spectrum of a film like these or of a defect. Sites with no such form, which can be most of them, give no value. Two sites that lead to one form count once, and a quantity is over those that have it in all its methods. The methods share their atoms, so they can agree on a difference that is only the sample's scatter."], "members": [{"member": "In:Ga:Zn = 0:1:0, cooled at 10 K/ps", "note": "Over 33 values, with a standard error of about 0.08. In 6, the form leaves a lasting rearrangement of the film. In 1, the form lies over another that a wider search found at its site.", "r²SCAN, whole hole": -0.35, "r²SCAN, half a hole": -0.41, "LAK, whole hole": -0.36}, {"member": "In:Ga:Zn = 0:5:1, cooled at 10 K/ps", "note": "Over 32 values, with a standard error of about 0.06. In 5, the form leaves a lasting rearrangement of the film.", "r²SCAN, whole hole": -0.39, "r²SCAN, half a hole": -0.47, "LAK, whole hole": -0.39}, {"member": "In:Ga:Zn = 0:2:1, cooled at 10 K/ps", "note": "Over 32 values, with a standard error of about 0.07. In 8, the form leaves a lasting rearrangement of the film.", "r²SCAN, whole hole": -0.33, "r²SCAN, half a hole": -0.43, "LAK, whole hole": -0.33}, {"member": "In:Ga:Zn = 0:1:1, cooled at 10 K/ps", "note": "Over 32 values, with a standard error of about 0.07. In 3, the form leaves a lasting rearrangement of the film.", "r²SCAN, whole hole": -0.29, "r²SCAN, half a hole": -0.39, "LAK, whole hole": -0.3}, {"member": "In:Ga:Zn = 0:1:2, cooled at 30 K/ps", "note": "Over 28 values, with a standard error of about 0.06. In 7, the form leaves a lasting rearrangement of the film.", "r²SCAN, whole hole": -0.31, "r²SCAN, half a hole": -0.44, "LAK, whole hole": -0.3}, {"member": "In:Ga:Zn = 0:1:5, cooled at 30 K/ps", "note": "Over 28 values, with a standard error of about 0.03. In 2, the form leaves a lasting rearrangement of the film.", "r²SCAN, whole hole": -0.29, "r²SCAN, half a hole": -0.38, "LAK, whole hole": -0.28}], "agreement": {"margin": 0.11, "all methods": {"on_each_member's_sign": {"agree": 6, "disagree": 0}, "on_each_pair's_order": {"agree": 0, "disagree": 0, "too_close_to_tell": 15}}, "r²SCAN, half a hole against r²SCAN, whole hole": {"on_each_member's_sign": {"agree": 6, "disagree": 0}, "on_each_pair's_order": {"agree": 0, "disagree": 0, "too_close_to_tell": 15}, "mean_difference": -0.0933, "mean_absolute_difference_as_percent_of_the_mean_size": 28.6, "mean_absolute_difference_in_changes_between_members_as_percent_of_their_mean_size": null}, "LAK, whole hole against r²SCAN, whole hole": {"on_each_member's_sign": {"agree": 6, "disagree": 0}, "on_each_pair's_order": {"agree": 0, "disagree": 0, "too_close_to_tell": 15}, "mean_difference": 0.0, "mean_absolute_difference_as_percent_of_the_mean_size": 2.0, "mean_absolute_difference_in_changes_between_members_as_percent_of_their_mean_size": null}}}, {"quantity": "the mean over a film of the change from the perfect film in the mean energy of the most changed O within 4 Å at charge +2, in eV", "methods_and_checks": ["Plane-wave PAW DFT in VASP 6.6.1, with the potentials In_d, Ga_d_GW, Zn, O and H, at 450 eV, in a periodic amorphous cell of about 72 metal atoms, made self-consistent at the one k-point (¼, ¼, ¼). Each run begins with a rough one in PBEsol, which in a charged cell gives a BRMIX warning, as it starts from neutral atoms. Every run is a single point at a structure that r²SCAN relaxed in our DFT code, in a cell that a learned potential had quenched. A defect's structure is a minimum from a search about one site. It needn't be the lowest there, nor its charge the stable one. The cell has one defect for about 100 O, and a uniform background cancels any charge. Its O are matched to the perfect film's by the least movement, which also names any vacant site, and a distance from the defect is from the nearest of that site and its H. The O K edge is the absorption of X-rays by one O's 1s electron, in the dipole approximation, as the mean of three polarisations. The cell is made self-consistent, without spin, with a whole 1s electron or half of one taken from that O and from the cell, in the meta-GGA r²SCAN or LAK. With that density held, the empty levels are found at four special k-points. A line's energy is its level, plus the cost in total energy of the whole hole in the same functional, plus one constant for each method, which puts crystalline ZnO's highest peak at 537.6 eV, the median of seven published spectra, which span 1.1 eV. Lines are Gaussians, 1 eV wide at half height, and there are no vibrations or excitations of a second electron. Everything is for 528 to 548 eV. The edge is where the cross-section first reaches 0.25 Mb, the mean energy is weighted by it, and a peak is a maximum that stands out by 3% of the highest. An initial-state shift is the depth of r²SCAN's 1s level with no hole, less the mean in the perfect cell. For that, the levels of the half of the atoms that lie furthest from the defect are aligned with the perfect cell's. The O is the hydroxyl's, or at a vacancy the one within 4 Å whose level the vacancy changes most, up or down. It's compared with the O at the same site of the perfect film. A film's spectrum would be the mean over all its O. In, Ga and Zn count as bonded to O within 2.65, 2.35 and 2.5 Å, and to H within 2.45, 2.2 and 2.25, and H to O within 1.3. At three sites in r²SCAN with a whole hole, a 3×3×3 mesh in place of the four k-points changed the cross-section by 1% on average, and moved the edge and peaks by at most 0.1 eV, though a faint peak can come or go. No larger cell was tried, and no second code has repeated a spectrum. Six measured peaks of crystalline β-Ga₂O₃, In₂O₃ and Mg(OH)₂ were compared with our nearest ones. On the scale that we had fixed beforehand, from the highest peaks of ZnO and MgO, r²SCAN's with a whole hole were 1.0 eV off on average, or 30% of the peaks' spacing, which misses our bar of 15%. That matched different peaks of MgO, so after seeing the spectra we set the scale here on ZnO alone. On it the miss is 0.5 eV (15%) with a whole hole in either functional, which is no fresh test. Half a hole does as well on the oxides, but gives no separate first peak in the hydroxide. The heights weren't checked, and we found no measured spectrum of a film like these or of a defect. Sites with no such form, which can be most of them, give no value. Two sites that lead to one form count once, and a quantity is over those that have it in all its methods. The methods share their atoms, so they can agree on a difference that is only the sample's scatter."], "members": [{"member": "In:Ga:Zn = 0:1:0, cooled at 10 K/ps", "note": "Over 39 values, with a standard error of about 0.05. In 10, the form lies over another that a wider search found at its site. In 15, the form leaves a lasting rearrangement of the film. In 2, the form relaxes to another structure in HSE06.", "r²SCAN, whole hole": -0.18, "r²SCAN, half a hole": -0.19, "LAK, whole hole": -0.19}, {"member": "In:Ga:Zn = 0:5:1, cooled at 10 K/ps", "note": "Over 35 values, with a standard error of about 0.05. In 16, the form leaves a lasting rearrangement of the film. In 9, the form lies over another that a wider search found at its site.", "r²SCAN, whole hole": -0.11, "r²SCAN, half a hole": -0.13, "LAK, whole hole": -0.13}, {"member": "In:Ga:Zn = 0:2:1, cooled at 10 K/ps", "note": "Over 34 values, with a standard error of about 0.05. In 15, the form leaves a lasting rearrangement of the film. In 3, the form lies over another that a wider search found at its site.", "r²SCAN, whole hole": -0.15, "r²SCAN, half a hole": -0.16, "LAK, whole hole": -0.16}, {"member": "In:Ga:Zn = 0:1:1, cooled at 10 K/ps", "note": "Over 36 values, with a standard error of about 0.04. In 19, the form leaves a lasting rearrangement of the film. In 8, the form lies over another that a wider search found at its site.", "r²SCAN, whole hole": -0.04, "r²SCAN, half a hole": -0.05, "LAK, whole hole": -0.05}, {"member": "In:Ga:Zn = 0:1:2, cooled at 30 K/ps", "note": "Over 31 values, with a standard error of about 0.05. In 6, the form lies over another that a wider search found at its site. In 18, the form leaves a lasting rearrangement of the film.", "r²SCAN, whole hole": -0.05, "r²SCAN, half a hole": -0.09, "LAK, whole hole": -0.08}, {"member": "In:Ga:Zn = 0:1:5, cooled at 30 K/ps", "note": "Over 29 values, with a standard error of about 0.04. In 12, the form leaves a lasting rearrangement of the film. In 4, the form lies over another that a wider search found at its site.", "r²SCAN, whole hole": 0.03, "r²SCAN, half a hole": -0.03, "LAK, whole hole": 0.01}], "agreement": {"margin": 0.08, "all methods": {"on_each_member's_sign": {"agree": 3, "disagree": 0, "too_close_to_tell": 3}, "on_each_pair's_order": {"agree": 6, "disagree": 0, "too_close_to_tell": 9}}, "r²SCAN, half a hole against r²SCAN, whole hole": {"on_each_member's_sign": {"agree": 3, "disagree": 0, "too_close_to_tell": 3}, "on_each_pair's_order": {"agree": 6, "disagree": 0, "too_close_to_tell": 9}, "mean_difference": -0.025, "mean_absolute_difference_as_percent_of_the_mean_size": 26.8, "mean_absolute_difference_in_changes_between_members_as_percent_of_their_mean_size": 24.3}, "LAK, whole hole against r²SCAN, whole hole": {"on_each_member's_sign": {"agree": 3, "disagree": 0, "too_close_to_tell": 3}, "on_each_pair's_order": {"agree": 6, "disagree": 0, "too_close_to_tell": 9}, "mean_difference": -0.0167, "mean_absolute_difference_as_percent_of_the_mean_size": 17.9, "mean_absolute_difference_in_changes_between_members_as_percent_of_their_mean_size": 9.7}}}, {"quantity": "the mean over a film of the change from the perfect film in the mean energy of the most changed O within 4 Å at charge 0, in eV", "methods_and_checks": ["Plane-wave PAW DFT in VASP 6.6.1, with the potentials In_d, Ga_d_GW, Zn, O and H, at 450 eV, in a periodic amorphous cell of about 72 metal atoms, made self-consistent at the one k-point (¼, ¼, ¼). Each run begins with a rough one in PBEsol, which in a charged cell gives a BRMIX warning, as it starts from neutral atoms. Every run is a single point at a structure that r²SCAN relaxed in our DFT code, in a cell that a learned potential had quenched. A defect's structure is a minimum from a search about one site. It needn't be the lowest there, nor its charge the stable one. The cell has one defect for about 100 O, and a uniform background cancels any charge. Its O are matched to the perfect film's by the least movement, which also names any vacant site, and a distance from the defect is from the nearest of that site and its H. The O K edge is the absorption of X-rays by one O's 1s electron, in the dipole approximation, as the mean of three polarisations. The cell is made self-consistent, without spin, with a whole 1s electron or half of one taken from that O and from the cell, in the meta-GGA r²SCAN or LAK. With that density held, the empty levels are found at four special k-points. A line's energy is its level, plus the cost in total energy of the whole hole in the same functional, plus one constant for each method, which puts crystalline ZnO's highest peak at 537.6 eV, the median of seven published spectra, which span 1.1 eV. Lines are Gaussians, 1 eV wide at half height, and there are no vibrations or excitations of a second electron. Everything is for 528 to 548 eV. The edge is where the cross-section first reaches 0.25 Mb, the mean energy is weighted by it, and a peak is a maximum that stands out by 3% of the highest. An initial-state shift is the depth of r²SCAN's 1s level with no hole, less the mean in the perfect cell. For that, the levels of the half of the atoms that lie furthest from the defect are aligned with the perfect cell's. The O is the hydroxyl's, or at a vacancy the one within 4 Å whose level the vacancy changes most, up or down. It's compared with the O at the same site of the perfect film. A film's spectrum would be the mean over all its O. In, Ga and Zn count as bonded to O within 2.65, 2.35 and 2.5 Å, and to H within 2.45, 2.2 and 2.25, and H to O within 1.3. At three sites in r²SCAN with a whole hole, a 3×3×3 mesh in place of the four k-points changed the cross-section by 1% on average, and moved the edge and peaks by at most 0.1 eV, though a faint peak can come or go. No larger cell was tried, and no second code has repeated a spectrum. Six measured peaks of crystalline β-Ga₂O₃, In₂O₃ and Mg(OH)₂ were compared with our nearest ones. On the scale that we had fixed beforehand, from the highest peaks of ZnO and MgO, r²SCAN's with a whole hole were 1.0 eV off on average, or 30% of the peaks' spacing, which misses our bar of 15%. That matched different peaks of MgO, so after seeing the spectra we set the scale here on ZnO alone. On it the miss is 0.5 eV (15%) with a whole hole in either functional, which is no fresh test. Half a hole does as well on the oxides, but gives no separate first peak in the hydroxide. The heights weren't checked, and we found no measured spectrum of a film like these or of a defect. Sites with no such form, which can be most of them, give no value. Two sites that lead to one form count once, and a quantity is over those that have it in all its methods. The methods share their atoms, so they can agree on a difference that is only the sample's scatter."], "members": [{"member": "In:Ga:Zn = 0:1:0, cooled at 10 K/ps", "note": "Over 33 values, with a standard error of about 0.04. In 6, the form leaves a lasting rearrangement of the film. In 1, the form lies over another that a wider search found at its site.", "r²SCAN, whole hole": -0.1, "r²SCAN, half a hole": -0.18, "LAK, whole hole": -0.11}, {"member": "In:Ga:Zn = 0:5:1, cooled at 10 K/ps", "note": "Over 32 values, with a standard error of about 0.04. In 5, the form leaves a lasting rearrangement of the film.", "r²SCAN, whole hole": -0.08, "r²SCAN, half a hole": -0.16, "LAK, whole hole": -0.09}, {"member": "In:Ga:Zn = 0:2:1, cooled at 10 K/ps", "note": "Over 32 values, with a standard error of about 0.03. In 8, the form leaves a lasting rearrangement of the film.", "r²SCAN, whole hole": 0.03, "r²SCAN, half a hole": -0.05, "LAK, whole hole": 0.03}, {"member": "In:Ga:Zn = 0:1:1, cooled at 10 K/ps", "note": "Over 32 values, with a standard error of about 0.04. In 3, the form leaves a lasting rearrangement of the film.", "r²SCAN, whole hole": 0.04, "r²SCAN, half a hole": -0.04, "LAK, whole hole": 0.04}, {"member": "In:Ga:Zn = 0:1:2, cooled at 30 K/ps", "note": "Over 28 values, with a standard error of about 0.03. In 7, the form leaves a lasting rearrangement of the film.", "r²SCAN, whole hole": 0.0, "r²SCAN, half a hole": -0.08, "LAK, whole hole": 0.0}, {"member": "In:Ga:Zn = 0:1:5, cooled at 30 K/ps", "note": "Over 28 values, with a standard error of about 0.03. In 2, the form leaves a lasting rearrangement of the film.", "r²SCAN, whole hole": 0.03, "r²SCAN, half a hole": -0.04, "LAK, whole hole": 0.03}], "agreement": {"margin": 0.06, "all methods": {"on_each_member's_sign": {"agree": 2, "disagree": 0, "too_close_to_tell": 4}, "on_each_pair's_order": {"agree": 8, "disagree": 0, "too_close_to_tell": 7}}, "r²SCAN, half a hole against r²SCAN, whole hole": {"on_each_member's_sign": {"agree": 2, "disagree": 0, "too_close_to_tell": 4}, "on_each_pair's_order": {"agree": 8, "disagree": 0, "too_close_to_tell": 7}, "mean_difference": -0.0783, "mean_absolute_difference_as_percent_of_the_mean_size": null, "mean_absolute_difference_in_changes_between_members_as_percent_of_their_mean_size": 4.7}, "LAK, whole hole against r²SCAN, whole hole": {"on_each_member's_sign": {"agree": 2, "disagree": 0, "too_close_to_tell": 4}, "on_each_pair's_order": {"agree": 8, "disagree": 0, "too_close_to_tell": 7}, "mean_difference": -0.00333, "mean_absolute_difference_as_percent_of_the_mean_size": null, "mean_absolute_difference_in_changes_between_members_as_percent_of_their_mean_size": 7.5}}}, {"quantity": "the mean over a film of the edge of the most changed O within 4 Å at charge +2, in eV", "methods_and_checks": ["Plane-wave PAW DFT in VASP 6.6.1, with the potentials In_d, Ga_d_GW, Zn, O and H, at 450 eV, in a periodic amorphous cell of about 72 metal atoms, made self-consistent at the one k-point (¼, ¼, ¼). Each run begins with a rough one in PBEsol, which in a charged cell gives a BRMIX warning, as it starts from neutral atoms. Every run is a single point at a structure that r²SCAN relaxed in our DFT code, in a cell that a learned potential had quenched. A defect's structure is a minimum from a search about one site. It needn't be the lowest there, nor its charge the stable one. The cell has one defect for about 100 O, and a uniform background cancels any charge. Its O are matched to the perfect film's by the least movement, which also names any vacant site, and a distance from the defect is from the nearest of that site and its H. The O K edge is the absorption of X-rays by one O's 1s electron, in the dipole approximation, as the mean of three polarisations. The cell is made self-consistent, without spin, with a whole 1s electron or half of one taken from that O and from the cell, in the meta-GGA r²SCAN or LAK. With that density held, the empty levels are found at four special k-points. A line's energy is its level, plus the cost in total energy of the whole hole in the same functional, plus one constant for each method, which puts crystalline ZnO's highest peak at 537.6 eV, the median of seven published spectra, which span 1.1 eV. Lines are Gaussians, 1 eV wide at half height, and there are no vibrations or excitations of a second electron. Everything is for 528 to 548 eV. The edge is where the cross-section first reaches 0.25 Mb, the mean energy is weighted by it, and a peak is a maximum that stands out by 3% of the highest. An initial-state shift is the depth of r²SCAN's 1s level with no hole, less the mean in the perfect cell. For that, the levels of the half of the atoms that lie furthest from the defect are aligned with the perfect cell's. The O is the hydroxyl's, or at a vacancy the one within 4 Å whose level the vacancy changes most, up or down. It's compared with the O at the same site of the perfect film. A film's spectrum would be the mean over all its O. In, Ga and Zn count as bonded to O within 2.65, 2.35 and 2.5 Å, and to H within 2.45, 2.2 and 2.25, and H to O within 1.3. At three sites in r²SCAN with a whole hole, a 3×3×3 mesh in place of the four k-points changed the cross-section by 1% on average, and moved the edge and peaks by at most 0.1 eV, though a faint peak can come or go. No larger cell was tried, and no second code has repeated a spectrum. Six measured peaks of crystalline β-Ga₂O₃, In₂O₃ and Mg(OH)₂ were compared with our nearest ones. On the scale that we had fixed beforehand, from the highest peaks of ZnO and MgO, r²SCAN's with a whole hole were 1.0 eV off on average, or 30% of the peaks' spacing, which misses our bar of 15%. That matched different peaks of MgO, so after seeing the spectra we set the scale here on ZnO alone. On it the miss is 0.5 eV (15%) with a whole hole in either functional, which is no fresh test. Half a hole does as well on the oxides, but gives no separate first peak in the hydroxide. The heights weren't checked, and we found no measured spectrum of a film like these or of a defect. Sites with no such form, which can be most of them, give no value. Two sites that lead to one form count once, and a quantity is over those that have it in all its methods. The methods share their atoms, so they can agree on a difference that is only the sample's scatter."], "members": [{"member": "In:Ga:Zn = 0:1:0, cooled at 10 K/ps", "note": "Over 39 values, with a standard error of about 0.09. In 10, the form lies over another that a wider search found at its site. In 15, the form leaves a lasting rearrangement of the film. In 2, the form relaxes to another structure in HSE06.", "r²SCAN, whole hole": 532.61, "r²SCAN, half a hole": 532.68, "LAK, whole hole": 532.53}, {"member": "In:Ga:Zn = 0:5:1, cooled at 10 K/ps", "note": "Over 35 values, with a standard error of about 0.07. In 16, the form leaves a lasting rearrangement of the film. In 9, the form lies over another that a wider search found at its site.", "r²SCAN, whole hole": 532.65, "r²SCAN, half a hole": 532.72, "LAK, whole hole": 532.55}, {"member": "In:Ga:Zn = 0:2:1, cooled at 10 K/ps", "note": "Over 34 values, with a standard error of about 0.06. In 15, the form leaves a lasting rearrangement of the film. In 3, the form lies over another that a wider search found at its site.", "r²SCAN, whole hole": 532.58, "r²SCAN, half a hole": 532.63, "LAK, whole hole": 532.47}, {"member": "In:Ga:Zn = 0:1:1, cooled at 10 K/ps", "note": "Over 36 values, with a standard error of about 0.08. In 19, the form leaves a lasting rearrangement of the film. In 8, the form lies over another that a wider search found at its site.", "r²SCAN, whole hole": 532.46, "r²SCAN, half a hole": 532.46, "LAK, whole hole": 532.33}, {"member": "In:Ga:Zn = 0:1:2, cooled at 30 K/ps", "note": "Over 31 values, with a standard error of about 0.09. In 6, the form lies over another that a wider search found at its site. In 18, the form leaves a lasting rearrangement of the film.", "r²SCAN, whole hole": 532.19, "r²SCAN, half a hole": 532.14, "LAK, whole hole": 532.03}, {"member": "In:Ga:Zn = 0:1:5, cooled at 30 K/ps", "note": "Over 29 values, with a standard error of about 0.08. In 12, the form leaves a lasting rearrangement of the film. In 4, the form lies over another that a wider search found at its site.", "r²SCAN, whole hole": 531.9, "r²SCAN, half a hole": 531.78, "LAK, whole hole": 531.73}], "agreement": {"margin": 0.13, "all methods": {"on_each_member's_sign": {"agree": 6, "disagree": 0}, "on_each_pair's_order": {"agree": 11, "disagree": 0, "too_close_to_tell": 4}}, "r²SCAN, half a hole against r²SCAN, whole hole": {"on_each_member's_sign": {"agree": 6, "disagree": 0}, "on_each_pair's_order": {"agree": 11, "disagree": 0, "too_close_to_tell": 4}, "mean_difference": 0.00333, "mean_absolute_difference_as_percent_of_the_mean_size": 0.0, "mean_absolute_difference_in_changes_between_members_as_percent_of_their_mean_size": 26.5}, "LAK, whole hole against r²SCAN, whole hole": {"on_each_member's_sign": {"agree": 6, "disagree": 0}, "on_each_pair's_order": {"agree": 11, "disagree": 0, "too_close_to_tell": 4}, "mean_difference": -0.125, "mean_absolute_difference_as_percent_of_the_mean_size": 0.0, "mean_absolute_difference_in_changes_between_members_as_percent_of_their_mean_size": 12.7}}}, {"quantity": "the mean over a film of the edge of the most changed O within 4 Å at charge 0, in eV", "methods_and_checks": ["Plane-wave PAW DFT in VASP 6.6.1, with the potentials In_d, Ga_d_GW, Zn, O and H, at 450 eV, in a periodic amorphous cell of about 72 metal atoms, made self-consistent at the one k-point (¼, ¼, ¼). Each run begins with a rough one in PBEsol, which in a charged cell gives a BRMIX warning, as it starts from neutral atoms. Every run is a single point at a structure that r²SCAN relaxed in our DFT code, in a cell that a learned potential had quenched. A defect's structure is a minimum from a search about one site. It needn't be the lowest there, nor its charge the stable one. The cell has one defect for about 100 O, and a uniform background cancels any charge. Its O are matched to the perfect film's by the least movement, which also names any vacant site, and a distance from the defect is from the nearest of that site and its H. The O K edge is the absorption of X-rays by one O's 1s electron, in the dipole approximation, as the mean of three polarisations. The cell is made self-consistent, without spin, with a whole 1s electron or half of one taken from that O and from the cell, in the meta-GGA r²SCAN or LAK. With that density held, the empty levels are found at four special k-points. A line's energy is its level, plus the cost in total energy of the whole hole in the same functional, plus one constant for each method, which puts crystalline ZnO's highest peak at 537.6 eV, the median of seven published spectra, which span 1.1 eV. Lines are Gaussians, 1 eV wide at half height, and there are no vibrations or excitations of a second electron. Everything is for 528 to 548 eV. The edge is where the cross-section first reaches 0.25 Mb, the mean energy is weighted by it, and a peak is a maximum that stands out by 3% of the highest. An initial-state shift is the depth of r²SCAN's 1s level with no hole, less the mean in the perfect cell. For that, the levels of the half of the atoms that lie furthest from the defect are aligned with the perfect cell's. The O is the hydroxyl's, or at a vacancy the one within 4 Å whose level the vacancy changes most, up or down. It's compared with the O at the same site of the perfect film. A film's spectrum would be the mean over all its O. In, Ga and Zn count as bonded to O within 2.65, 2.35 and 2.5 Å, and to H within 2.45, 2.2 and 2.25, and H to O within 1.3. At three sites in r²SCAN with a whole hole, a 3×3×3 mesh in place of the four k-points changed the cross-section by 1% on average, and moved the edge and peaks by at most 0.1 eV, though a faint peak can come or go. No larger cell was tried, and no second code has repeated a spectrum. Six measured peaks of crystalline β-Ga₂O₃, In₂O₃ and Mg(OH)₂ were compared with our nearest ones. On the scale that we had fixed beforehand, from the highest peaks of ZnO and MgO, r²SCAN's with a whole hole were 1.0 eV off on average, or 30% of the peaks' spacing, which misses our bar of 15%. That matched different peaks of MgO, so after seeing the spectra we set the scale here on ZnO alone. On it the miss is 0.5 eV (15%) with a whole hole in either functional, which is no fresh test. Half a hole does as well on the oxides, but gives no separate first peak in the hydroxide. The heights weren't checked, and we found no measured spectrum of a film like these or of a defect. Sites with no such form, which can be most of them, give no value. Two sites that lead to one form count once, and a quantity is over those that have it in all its methods. The methods share their atoms, so they can agree on a difference that is only the sample's scatter."], "members": [{"member": "In:Ga:Zn = 0:1:0, cooled at 10 K/ps", "note": "Over 33 values, with a standard error of about 0.08. In 6, the form leaves a lasting rearrangement of the film. In 1, the form lies over another that a wider search found at its site.", "r²SCAN, whole hole": 532.54, "r²SCAN, half a hole": 532.59, "LAK, whole hole": 532.48}, {"member": "In:Ga:Zn = 0:5:1, cooled at 10 K/ps", "note": "Over 32 values, with a standard error of about 0.08. In 5, the form leaves a lasting rearrangement of the film.", "r²SCAN, whole hole": 532.33, "r²SCAN, half a hole": 532.36, "LAK, whole hole": 532.27}, {"member": "In:Ga:Zn = 0:2:1, cooled at 10 K/ps", "note": "Over 32 values, with a standard error of about 0.08. In 8, the form leaves a lasting rearrangement of the film.", "r²SCAN, whole hole": 532.34, "r²SCAN, half a hole": 532.31, "LAK, whole hole": 532.27}, {"member": "In:Ga:Zn = 0:1:1, cooled at 10 K/ps", "note": "Over 32 values, with a standard error of about 0.07. In 3, the form leaves a lasting rearrangement of the film.", "r²SCAN, whole hole": 532.26, "r²SCAN, half a hole": 532.16, "LAK, whole hole": 532.17}, {"member": "In:Ga:Zn = 0:1:2, cooled at 30 K/ps", "note": "Over 28 values, with a standard error of about 0.10. In 7, the form leaves a lasting rearrangement of the film.", "r²SCAN, whole hole": 532.08, "r²SCAN, half a hole": 531.94, "LAK, whole hole": 532.0}, {"member": "In:Ga:Zn = 0:1:5, cooled at 30 K/ps", "note": "Over 28 values, with a standard error of about 0.08. In 2, the form leaves a lasting rearrangement of the film.", "r²SCAN, whole hole": 531.9, "r²SCAN, half a hole": 531.73, "LAK, whole hole": 531.8}], "agreement": {"margin": 0.14, "all methods": {"on_each_member's_sign": {"agree": 6, "disagree": 0}, "on_each_pair's_order": {"agree": 12, "disagree": 0, "too_close_to_tell": 3}}, "r²SCAN, half a hole against r²SCAN, whole hole": {"on_each_member's_sign": {"agree": 6, "disagree": 0}, "on_each_pair's_order": {"agree": 12, "disagree": 0, "too_close_to_tell": 3}, "mean_difference": -0.06, "mean_absolute_difference_as_percent_of_the_mean_size": 0.0, "mean_absolute_difference_in_changes_between_members_as_percent_of_their_mean_size": 41.5}, "LAK, whole hole against r²SCAN, whole hole": {"on_each_member's_sign": {"agree": 6, "disagree": 0}, "on_each_pair's_order": {"agree": 12, "disagree": 0, "too_close_to_tell": 3}, "mean_difference": -0.0767, "mean_absolute_difference_as_percent_of_the_mean_size": 0.0, "mean_absolute_difference_in_changes_between_members_as_percent_of_their_mean_size": 7.4}}}, {"quantity": "the mean over a film of the mean energy of the most changed O within 4 Å at charge +2, in eV", "methods_and_checks": ["Plane-wave PAW DFT in VASP 6.6.1, with the potentials In_d, Ga_d_GW, Zn, O and H, at 450 eV, in a periodic amorphous cell of about 72 metal atoms, made self-consistent at the one k-point (¼, ¼, ¼). Each run begins with a rough one in PBEsol, which in a charged cell gives a BRMIX warning, as it starts from neutral atoms. Every run is a single point at a structure that r²SCAN relaxed in our DFT code, in a cell that a learned potential had quenched. A defect's structure is a minimum from a search about one site. It needn't be the lowest there, nor its charge the stable one. The cell has one defect for about 100 O, and a uniform background cancels any charge. Its O are matched to the perfect film's by the least movement, which also names any vacant site, and a distance from the defect is from the nearest of that site and its H. The O K edge is the absorption of X-rays by one O's 1s electron, in the dipole approximation, as the mean of three polarisations. The cell is made self-consistent, without spin, with a whole 1s electron or half of one taken from that O and from the cell, in the meta-GGA r²SCAN or LAK. With that density held, the empty levels are found at four special k-points. A line's energy is its level, plus the cost in total energy of the whole hole in the same functional, plus one constant for each method, which puts crystalline ZnO's highest peak at 537.6 eV, the median of seven published spectra, which span 1.1 eV. Lines are Gaussians, 1 eV wide at half height, and there are no vibrations or excitations of a second electron. Everything is for 528 to 548 eV. The edge is where the cross-section first reaches 0.25 Mb, the mean energy is weighted by it, and a peak is a maximum that stands out by 3% of the highest. An initial-state shift is the depth of r²SCAN's 1s level with no hole, less the mean in the perfect cell. For that, the levels of the half of the atoms that lie furthest from the defect are aligned with the perfect cell's. The O is the hydroxyl's, or at a vacancy the one within 4 Å whose level the vacancy changes most, up or down. It's compared with the O at the same site of the perfect film. A film's spectrum would be the mean over all its O. In, Ga and Zn count as bonded to O within 2.65, 2.35 and 2.5 Å, and to H within 2.45, 2.2 and 2.25, and H to O within 1.3. At three sites in r²SCAN with a whole hole, a 3×3×3 mesh in place of the four k-points changed the cross-section by 1% on average, and moved the edge and peaks by at most 0.1 eV, though a faint peak can come or go. No larger cell was tried, and no second code has repeated a spectrum. Six measured peaks of crystalline β-Ga₂O₃, In₂O₃ and Mg(OH)₂ were compared with our nearest ones. On the scale that we had fixed beforehand, from the highest peaks of ZnO and MgO, r²SCAN's with a whole hole were 1.0 eV off on average, or 30% of the peaks' spacing, which misses our bar of 15%. That matched different peaks of MgO, so after seeing the spectra we set the scale here on ZnO alone. On it the miss is 0.5 eV (15%) with a whole hole in either functional, which is no fresh test. Half a hole does as well on the oxides, but gives no separate first peak in the hydroxide. The heights weren't checked, and we found no measured spectrum of a film like these or of a defect. Sites with no such form, which can be most of them, give no value. Two sites that lead to one form count once, and a quantity is over those that have it in all its methods. The methods share their atoms, so they can agree on a difference that is only the sample's scatter."], "members": [{"member": "In:Ga:Zn = 0:1:0, cooled at 10 K/ps", "note": "Over 39 values, with a standard error of about 0.04. In 10, the form lies over another that a wider search found at its site. In 15, the form leaves a lasting rearrangement of the film. In 2, the form relaxes to another structure in HSE06.", "r²SCAN, whole hole": 538.75, "r²SCAN, half a hole": 539.18, "LAK, whole hole": 538.71}, {"member": "In:Ga:Zn = 0:5:1, cooled at 10 K/ps", "note": "Over 35 values, with a standard error of about 0.04. In 16, the form leaves a lasting rearrangement of the film. In 9, the form lies over another that a wider search found at its site.", "r²SCAN, whole hole": 538.65, "r²SCAN, half a hole": 539.07, "LAK, whole hole": 538.61}, {"member": "In:Ga:Zn = 0:2:1, cooled at 10 K/ps", "note": "Over 34 values, with a standard error of about 0.04. In 15, the form leaves a lasting rearrangement of the film. In 3, the form lies over another that a wider search found at its site.", "r²SCAN, whole hole": 538.69, "r²SCAN, half a hole": 539.1, "LAK, whole hole": 538.63}, {"member": "In:Ga:Zn = 0:1:1, cooled at 10 K/ps", "note": "Over 36 values, with a standard error of about 0.03. In 19, the form leaves a lasting rearrangement of the film. In 8, the form lies over another that a wider search found at its site.", "r²SCAN, whole hole": 538.65, "r²SCAN, half a hole": 539.02, "LAK, whole hole": 538.59}, {"member": "In:Ga:Zn = 0:1:2, cooled at 30 K/ps", "note": "Over 31 values, with a standard error of about 0.04. In 6, the form lies over another that a wider search found at its site. In 18, the form leaves a lasting rearrangement of the film.", "r²SCAN, whole hole": 538.62, "r²SCAN, half a hole": 538.93, "LAK, whole hole": 538.55}, {"member": "In:Ga:Zn = 0:1:5, cooled at 30 K/ps", "note": "Over 29 values, with a standard error of about 0.03. In 12, the form leaves a lasting rearrangement of the film. In 4, the form lies over another that a wider search found at its site.", "r²SCAN, whole hole": 538.66, "r²SCAN, half a hole": 538.9, "LAK, whole hole": 538.59}], "agreement": {"margin": 0.06, "all methods": {"on_each_member's_sign": {"agree": 6, "disagree": 0}, "on_each_pair's_order": {"agree": 5, "disagree": 0, "too_close_to_tell": 10}}, "r²SCAN, half a hole against r²SCAN, whole hole": {"on_each_member's_sign": {"agree": 6, "disagree": 0}, "on_each_pair's_order": {"agree": 5, "disagree": 0, "too_close_to_tell": 10}, "mean_difference": 0.363, "mean_absolute_difference_as_percent_of_the_mean_size": 0.1, "mean_absolute_difference_in_changes_between_members_as_percent_of_their_mean_size": null}, "LAK, whole hole against r²SCAN, whole hole": {"on_each_member's_sign": {"agree": 6, "disagree": 0}, "on_each_pair's_order": {"agree": 5, "disagree": 0, "too_close_to_tell": 10}, "mean_difference": -0.0567, "mean_absolute_difference_as_percent_of_the_mean_size": 0.0, "mean_absolute_difference_in_changes_between_members_as_percent_of_their_mean_size": null}}}, {"quantity": "the mean over a film of the mean energy of the most changed O within 4 Å at charge 0, in eV", "methods_and_checks": ["Plane-wave PAW DFT in VASP 6.6.1, with the potentials In_d, Ga_d_GW, Zn, O and H, at 450 eV, in a periodic amorphous cell of about 72 metal atoms, made self-consistent at the one k-point (¼, ¼, ¼). Each run begins with a rough one in PBEsol, which in a charged cell gives a BRMIX warning, as it starts from neutral atoms. Every run is a single point at a structure that r²SCAN relaxed in our DFT code, in a cell that a learned potential had quenched. A defect's structure is a minimum from a search about one site. It needn't be the lowest there, nor its charge the stable one. The cell has one defect for about 100 O, and a uniform background cancels any charge. Its O are matched to the perfect film's by the least movement, which also names any vacant site, and a distance from the defect is from the nearest of that site and its H. The O K edge is the absorption of X-rays by one O's 1s electron, in the dipole approximation, as the mean of three polarisations. The cell is made self-consistent, without spin, with a whole 1s electron or half of one taken from that O and from the cell, in the meta-GGA r²SCAN or LAK. With that density held, the empty levels are found at four special k-points. A line's energy is its level, plus the cost in total energy of the whole hole in the same functional, plus one constant for each method, which puts crystalline ZnO's highest peak at 537.6 eV, the median of seven published spectra, which span 1.1 eV. Lines are Gaussians, 1 eV wide at half height, and there are no vibrations or excitations of a second electron. Everything is for 528 to 548 eV. The edge is where the cross-section first reaches 0.25 Mb, the mean energy is weighted by it, and a peak is a maximum that stands out by 3% of the highest. An initial-state shift is the depth of r²SCAN's 1s level with no hole, less the mean in the perfect cell. For that, the levels of the half of the atoms that lie furthest from the defect are aligned with the perfect cell's. The O is the hydroxyl's, or at a vacancy the one within 4 Å whose level the vacancy changes most, up or down. It's compared with the O at the same site of the perfect film. A film's spectrum would be the mean over all its O. In, Ga and Zn count as bonded to O within 2.65, 2.35 and 2.5 Å, and to H within 2.45, 2.2 and 2.25, and H to O within 1.3. At three sites in r²SCAN with a whole hole, a 3×3×3 mesh in place of the four k-points changed the cross-section by 1% on average, and moved the edge and peaks by at most 0.1 eV, though a faint peak can come or go. No larger cell was tried, and no second code has repeated a spectrum. Six measured peaks of crystalline β-Ga₂O₃, In₂O₃ and Mg(OH)₂ were compared with our nearest ones. On the scale that we had fixed beforehand, from the highest peaks of ZnO and MgO, r²SCAN's with a whole hole were 1.0 eV off on average, or 30% of the peaks' spacing, which misses our bar of 15%. That matched different peaks of MgO, so after seeing the spectra we set the scale here on ZnO alone. On it the miss is 0.5 eV (15%) with a whole hole in either functional, which is no fresh test. Half a hole does as well on the oxides, but gives no separate first peak in the hydroxide. The heights weren't checked, and we found no measured spectrum of a film like these or of a defect. Sites with no such form, which can be most of them, give no value. Two sites that lead to one form count once, and a quantity is over those that have it in all its methods. The methods share their atoms, so they can agree on a difference that is only the sample's scatter."], "members": [{"member": "In:Ga:Zn = 0:1:0, cooled at 10 K/ps", "note": "Over 33 values, with a standard error of about 0.05. In 6, the form leaves a lasting rearrangement of the film. In 1, the form lies over another that a wider search found at its site.", "r²SCAN, whole hole": 538.79, "r²SCAN, half a hole": 539.19, "LAK, whole hole": 538.76}, {"member": "In:Ga:Zn = 0:5:1, cooled at 10 K/ps", "note": "Over 32 values, with a standard error of about 0.05. In 5, the form leaves a lasting rearrangement of the film.", "r²SCAN, whole hole": 538.74, "r²SCAN, half a hole": 539.12, "LAK, whole hole": 538.71}, {"member": "In:Ga:Zn = 0:2:1, cooled at 10 K/ps", "note": "Over 32 values, with a standard error of about 0.04. In 8, the form leaves a lasting rearrangement of the film.", "r²SCAN, whole hole": 538.75, "r²SCAN, half a hole": 539.1, "LAK, whole hole": 538.71}, {"member": "In:Ga:Zn = 0:1:1, cooled at 10 K/ps", "note": "Over 32 values, with a standard error of about 0.04. In 3, the form leaves a lasting rearrangement of the film.", "r²SCAN, whole hole": 538.72, "r²SCAN, half a hole": 539.03, "LAK, whole hole": 538.67}, {"member": "In:Ga:Zn = 0:1:2, cooled at 30 K/ps", "note": "Over 28 values, with a standard error of about 0.04. In 7, the form leaves a lasting rearrangement of the film.", "r²SCAN, whole hole": 538.66, "r²SCAN, half a hole": 538.93, "LAK, whole hole": 538.61}, {"member": "In:Ga:Zn = 0:1:5, cooled at 30 K/ps", "note": "Over 28 values, with a standard error of about 0.03. In 2, the form leaves a lasting rearrangement of the film.", "r²SCAN, whole hole": 538.71, "r²SCAN, half a hole": 538.93, "LAK, whole hole": 538.65}], "agreement": {"margin": 0.07, "all methods": {"on_each_member's_sign": {"agree": 6, "disagree": 0}, "on_each_pair's_order": {"agree": 4, "disagree": 0, "too_close_to_tell": 11}}, "r²SCAN, half a hole against r²SCAN, whole hole": {"on_each_member's_sign": {"agree": 6, "disagree": 0}, "on_each_pair's_order": {"agree": 4, "disagree": 0, "too_close_to_tell": 11}, "mean_difference": 0.322, "mean_absolute_difference_as_percent_of_the_mean_size": 0.1, "mean_absolute_difference_in_changes_between_members_as_percent_of_their_mean_size": null}, "LAK, whole hole against r²SCAN, whole hole": {"on_each_member's_sign": {"agree": 6, "disagree": 0}, "on_each_pair's_order": {"agree": 4, "disagree": 0, "too_close_to_tell": 11}, "mean_difference": -0.0433, "mean_absolute_difference_as_percent_of_the_mean_size": 0.0, "mean_absolute_difference_in_changes_between_members_as_percent_of_their_mean_size": null}}}]}